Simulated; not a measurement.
{"formula": "AgBi2NbO6", "space_group": "P2_1/c", "property": "infrared spectrum", "method": {"name": "r²SCAN, from the harmonic vibrations at Γ and the Born charges", "program": "dft", "known_error": "In our tests of r²SCAN on 200 measured infrared and Raman lines of 41 crystals, half of the frequencies were within 1.6% and nine in ten within 7%, soft ones worst, but no intensity was compared with a measurement."}, "notes": ["By symmetry, the optical modes are 12Ag + 12Bg, seen in Raman spectra alone; and 17Au + 16Bu, seen in infrared spectra alone.", "Only a few kinds of bond are examined in naming a mode's motion, so it may also stretch others.", "The lines are at their harmonic, transverse frequencies, and a negative one is imaginary. Stability away from Γ wasn't calculated. Intensities are areas, averaged over directions and for a mole of the formula as it's written. A relative one has the largest as 100, and is null where symmetry forbids the line. Brackets give the direction of the field that is absorbed. Only the main shares of the kinetic energy are given.", "The values leave out spin–orbit coupling.", "The remaining notes are on the crystal's structure and ground state.", "r²SCAN puts Cu's and Ag's filled d levels too high, so such a compound's gap is typically 0.8 to 1.5 eV too narrow, and can close.", "With spin–orbit coupling a gap in r²SCAN is usually too narrow, so it needn't be nearer the real one than the gap without."], "caution": "Some of these results are doubtful; see the notes after them.", "structure": {"cell": {"a": 5.741, "b": 5.247, "c": 11.189, "beta": 119.11}, "sites": [["Ag", "2a", 0, 0, 0], ["Bi", "4e", 0.2074, 0.047, 0.7185], ["Nb", "2d", 0.5, 0, 0.5], ["O", "4e", 0.1566, 0.1959, 0.4229], ["O", "4e", 0.3021, 0.7653, 0.8663], ["O", "4e", 0.4175, 0.6733, 0.1371]], "relaxed_in": "r²SCAN", "starting_structure": "a calculated one from the Alexandria database"}, "values": {"infrared_active_lines": 33, "strongest_line_cm-1": null, "as_calculated_for_the_unstable_structure": {"strongest_line_cm-1": 439, "its_intensity_km_per_mol": 2286, "total_intensity_km_per_mol": 16089, "highest_polar_longitudinal_frequency_cm-1": 744, "lines": [{"frequency_cm-1": -63, "symmetry": "Bu (⊥ b)", "relative_intensity": 68, "raman_active": false, "kinetic_energy": "Bi 49%, O 47%"}, {"frequency_cm-1": 35, "symmetry": "Au (∥ b)", "relative_intensity": 4, "raman_active": false, "kinetic_energy": "Bi 62%, Ag 17%"}, {"frequency_cm-1": 47, "symmetry": "Au (∥ b)", "relative_intensity": 0, "raman_active": false, "kinetic_energy": "Ag 79%, Bi 17%"}, {"frequency_cm-1": 47, "symmetry": "Bu (⊥ b)", "relative_intensity": 2, "raman_active": false, "kinetic_energy": "Ag 81%"}, {"frequency_cm-1": 59, "symmetry": "Ag", "relative_intensity": null, "raman_active": true, "kinetic_energy": "Bi 89%"}, {"frequency_cm-1": 61, "symmetry": "Au (∥ b)", "relative_intensity": 1, "raman_active": false, "kinetic_energy": "Ag 55%, Bi 35%"}, {"frequency_cm-1": 63, "symmetry": "Bg", "relative_intensity": null, "raman_active": true, "kinetic_energy": "Bi 86%"}, {"frequency_cm-1": 73, "symmetry": "Bu (⊥ b)", "relative_intensity": 1, "raman_active": false, "kinetic_energy": "Ag 87%"}, {"frequency_cm-1": 78, "symmetry": "Au (∥ b)", "relative_intensity": 2, "raman_active": false, "kinetic_energy": "Bi 46%, Ag 44%"}, {"frequency_cm-1": 82, "symmetry": "Bu (⊥ b)", "relative_intensity": 4, "raman_active": false, "kinetic_energy": "Nb 35%, O 33%, Bi 22%"}, {"frequency_cm-1": 91, "symmetry": "Ag", "relative_intensity": null, "raman_active": true, "kinetic_energy": "Bi 66%, O 34%"}, {"frequency_cm-1": 105, "symmetry": "Au (∥ b)", "relative_intensity": 5, "raman_active": false, "kinetic_energy": "O 39%, Ag 35%"}, {"frequency_cm-1": 112, "symmetry": "Ag", "relative_intensity": null, "raman_active": true, "kinetic_energy": "Bi 83%, O 17%"}, {"frequency_cm-1": 112, "symmetry": "Bu (⊥ b)", "relative_intensity": 6, "raman_active": false, "kinetic_energy": "Ag 58%, Bi 26%"}, {"frequency_cm-1": 114, "symmetry": "Bg", "relative_intensity": null, "raman_active": true, "kinetic_energy": "Bi 68%, O 32%"}, {"frequency_cm-1": 127, "symmetry": "Au (∥ b)", "relative_intensity": 10, "raman_active": false, "kinetic_energy": "Nb 31%, Bi 27%, O 27%"}, {"frequency_cm-1": 131, "symmetry": "Ag", "relative_intensity": null, "raman_active": true, "kinetic_energy": "O 60%, Bi 40%"}, {"frequency_cm-1": 131, "symmetry": "Bg", "relative_intensity": null, "raman_active": true, "kinetic_energy": "Bi 90%"}, {"frequency_cm-1": 138, "symmetry": "Bu (⊥ b)", "relative_intensity": 71, "raman_active": false, "kinetic_energy": "O 68%, Bi 23%"}, {"frequency_cm-1": 152, "symmetry": "Bg", "relative_intensity": null, "raman_active": true, "kinetic_energy": "O 64%, Bi 36%"}, {"frequency_cm-1": 172, "symmetry": "Au (∥ b)", "relative_intensity": 0, "raman_active": false, "kinetic_energy": "O 51%, Nb 25%, Ag 21%"}, {"frequency_cm-1": 182, "symmetry": "Ag", "relative_intensity": null, "raman_active": true, "kinetic_energy": "O 92%"}, {"frequency_cm-1": 187, "symmetry": "Au (∥ b)", "relative_intensity": 0, "raman_active": false, "kinetic_energy": "O 83%"}, {"frequency_cm-1": 214, "symmetry": "Bg", "relative_intensity": null, "raman_active": true, "kinetic_energy": "O 96%"}, {"frequency_cm-1": 223, "symmetry": "Bu (⊥ b)", "relative_intensity": 34, "raman_active": false, "kinetic_energy": "O 63%, Nb 26%"}, {"frequency_cm-1": 225, "symmetry": "Bg", "relative_intensity": null, "raman_active": true, "kinetic_energy": "O 92%"}, {"frequency_cm-1": 236, "symmetry": "Bu (⊥ b)", "relative_intensity": 26, "raman_active": false, "kinetic_energy": "O 83%"}, {"frequency_cm-1": 241, "symmetry": "Au (∥ b)", "relative_intensity": 0, "raman_active": false, "kinetic_energy": "O 50%, Nb 32%"}, {"frequency_cm-1": 246, "symmetry": "Au (∥ b)", "relative_intensity": 0, "raman_active": false, "kinetic_energy": "O 52%, Nb 40%"}, {"frequency_cm-1": 250, "symmetry": "Bu (⊥ b)", "relative_intensity": 25, "raman_active": false, "kinetic_energy": "Nb 68%, O 24%"}, {"frequency_cm-1": 262, "symmetry": "Bu (⊥ b)", "relative_intensity": 23, "raman_active": false, "kinetic_energy": "O 55%, Nb 35%"}, {"frequency_cm-1": 266, "symmetry": "Ag", "relative_intensity": null, "raman_active": true, "kinetic_energy": "O 91%"}, {"frequency_cm-1": 276, "symmetry": "Au (∥ b)", "relative_intensity": 33, "raman_active": false, "kinetic_energy": "Nb 48%, O 46%"}, {"frequency_cm-1": 286, "symmetry": "Bu (⊥ b)", "relative_intensity": 45, "raman_active": false, "kinetic_energy": "Nb 58%, O 28%"}, {"frequency_cm-1": 320, "symmetry": "Au (∥ b)", "relative_intensity": 8, "raman_active": false, "kinetic_energy": "O 56%, Nb 36%"}, {"frequency_cm-1": 321, "symmetry": "Bu (⊥ b)", "relative_intensity": 3, "raman_active": false, "kinetic_energy": "O 73%, Nb 19%"}, {"frequency_cm-1": 323, "symmetry": "Ag", "relative_intensity": null, "raman_active": true, "kinetic_energy": "O 100%"}, {"frequency_cm-1": 338, "symmetry": "Bg", "relative_intensity": null, "raman_active": true, "kinetic_energy": "O 99%"}, {"frequency_cm-1": 351, "symmetry": "Au (∥ b)", "relative_intensity": 4, "raman_active": false, "kinetic_energy": "O 94%"}, {"frequency_cm-1": 371, "symmetry": "Ag", "relative_intensity": null, "raman_active": true, "kinetic_energy": "O 98%", "motion": "stretches Bi–O"}, {"frequency_cm-1": 385, "symmetry": "Bg", "relative_intensity": null, "raman_active": true, "kinetic_energy": "O 99%", "motion": "stretches Bi–O"}, {"frequency_cm-1": 392, "symmetry": "Au (∥ b)", "relative_intensity": 53, "raman_active": false, "kinetic_energy": "O 89%", "motion": "stretches Bi–O"}, {"frequency_cm-1": 425, "symmetry": "Ag", "relative_intensity": null, "raman_active": true, "kinetic_energy": "O 99%", "motion": "stretches Bi–O"}, {"frequency_cm-1": 427, "symmetry": "Bu (⊥ b)", "relative_intensity": 5, "raman_active": false, "kinetic_energy": "O 94%", "motion": "stretches Bi–O and Nb–O"}, {"frequency_cm-1": 439, "symmetry": "Bu (⊥ b)", "relative_intensity": 100, "raman_active": false, "kinetic_energy": "O 91%", "motion": "stretches Nb–O and Bi–O"}, {"frequency_cm-1": 451, "symmetry": "Bg", "relative_intensity": null, "raman_active": true, "kinetic_energy": "O 99%", "motion": "stretches Bi–O and Nb–O"}, {"frequency_cm-1": 479, "symmetry": "Au (∥ b)", "relative_intensity": 20, "raman_active": false, "kinetic_energy": "O 92%"}, {"frequency_cm-1": 481, "symmetry": "Ag", "relative_intensity": null, "raman_active": true, "kinetic_energy": "O 100%", "motion": "stretches Nb–O and Bi–O"}, {"frequency_cm-1": 488, "symmetry": "Au (∥ b)", "relative_intensity": 30, "raman_active": false, "kinetic_energy": "O 95%", "motion": "stretches Bi–O and Nb–O"}, {"frequency_cm-1": 501, "symmetry": "Bg", "relative_intensity": null, "raman_active": true, "kinetic_energy": "O 98%", "motion": "stretches Nb–O and Bi–O"}, {"frequency_cm-1": 511, "symmetry": "Bu (⊥ b)", "relative_intensity": 18, "raman_active": false, "kinetic_energy": "O 98%", "motion": "stretches Nb–O and Bi–O"}, {"frequency_cm-1": 525, "symmetry": "Ag", "relative_intensity": null, "raman_active": true, "kinetic_energy": "O 99%", "motion": "stretches Nb–O"}, {"frequency_cm-1": 598, "symmetry": "Bu (⊥ b)", "relative_intensity": 62, "raman_active": false, "kinetic_energy": "O 97%", "motion": "stretches Bi–O and Nb–O"}, {"frequency_cm-1": 602, "symmetry": "Bg", "relative_intensity": null, "raman_active": true, "kinetic_energy": "O 100%", "motion": "stretches Nb–O and Bi–O"}, {"frequency_cm-1": 662, "symmetry": "Au (∥ b)", "relative_intensity": 41, "raman_active": false, "kinetic_energy": "O 90%", "motion": "stretches Nb–O and Bi–O"}, {"frequency_cm-1": 771, "symmetry": "Ag", "relative_intensity": null, "raman_active": true, "kinetic_energy": "O 99%", "motion": "stretches Nb–O and Bi–O"}, {"frequency_cm-1": 783, "symmetry": "Bg", "relative_intensity": null, "raman_active": true, "kinetic_energy": "O 99%", "motion": "stretches Nb–O and Bi–O"}]}}, "ground_state": {"method": "r²SCAN", "program": "dft", "energy_above_hull_meV_per_atom": 51, "magnetic_order": "none"}, "notes_on_the_results": {"notes": ["No line or strength counts as a value, since the structure is unstable.", "The Born charges, as means over directions and each element's atoms, are 1.23 for Ag, 4.67 for Bi, 7.93 for Nb and −3.08 for O. A line's dipole needn't follow from the mean Born charges, since their principal values run from 0.44 to 1.77 for Ag and from −6.43 to −1.18 for O.", "An imaginary frequency means that in r²SCAN the crystal would distort along that vibration. Moving the atoms along the vibration at 63i cm⁻¹ would lower the space group to Pc.", "The remaining notes are on the crystal's structure and ground state.", "The crystal's relaxation moved far from the starting structure."]}, "run_times": {"this_property": ["r²SCAN DFPT Γ-point phonons, permittivity and Born charges with their ground state (20 atoms, 60 k-points, further k-points of its own for the field's response): 2.5 min on 16 vCPUs (Intel Xeon)."]}}